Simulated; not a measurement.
{"subject": "A step of wet etching: the Ge–H bond of GeH(SiH₃)₂–H, attacked in water by OH⁻ with N(CH₃)₄⁺, with 3 further water molecules", "context": "The cluster is a free molecule that stands for one site of SiGe, with no lattice to hold it. The etchant is met in concentrated TMAH. Clusters and etchants are crossed systematically, so this needn't be a workable etch, and one step's rate isn't a film's etch rate.", "cluster_smiles": "[SiH3][GeH:1]([SiH3])[H:2]", "etchant_smiles": "[OH-:3].C[N+](C)(C)C", "numbered_atoms": "1 is the centre, 2 leaves it, and 3 or an atom like it attacks. Protons on N, O, S and halogens are free to move, so the names are of the starting forms.", "total_charge": 0, "method": {"search": "A learned potential (OrbMol-v2), with a correction for the solvent that we fitted to DFT, searched at random for the complexes, intermediates and saddles, with protons passing directly or by way of the other molecules. It kept only paths on which the named etchant breaks the named bond, though a water may bind the centre too, and which leave the cluster's other bonds whole. So an attack by another of the molecules, on another bond or on a capping group may be faster. Most of that search ran on a quicker network that we taught to copy the potential, which then refined the lowest. All structures are closed shells, so no path by way of radicals, or of the solid's own electrons and holes, was searched.", "structures_and_vibrations": "B3LYP-D4 in PySCF, in a C-PCM continuum of water with SMD's radii (but at least 2 Å for metals), then converged the lowest candidates, followed each saddle downhill to both its ends by relaxations in short steps, and gave the vibrations, by differences of its forces. Its basis is def2-SVP on H to F, and def2-TZVP on heavier atoms without the main groups' f functions, with diffuse functions on N, chalcogens and halogens. Every structure, vibration and energy here is from DFT or beyond. ", "energies": "Final energies are single points by PySCF, in the def2-TZVPD basis with density fitting, in SMD's continuum of water at 25 °C, with SMD18's radii for Br and I and at least 2 Å for each metal. Elements past Kr have def2's scalar-relativistic core potentials, and there is no other relativity, no spin–orbit coupling and no counterpoise correction. The second continuum is C-PCM, with 1.2 times the van der Waals radii (1.32 Å for H, and at least 2.4 Å for metals) and no surface tensions. The values in a vacuum are on the same structures. There most ions with two or more negative charges don't bind their last electrons, which only the basis holds in. CCSD(T) is a composite estimate of its basis limit in a vacuum, with ωB97M-V's solvation energy added: Hartree–Fock in quadruple zeta, MP2's correlation extrapolated from triple and quadruple zeta (both by PySCF), and Psi4's DLPNO-CCSD(T) less its local MP2 in triple zeta, with its normal cut-offs, but for a tight one on pairs and looser ones on triples. The bases are jun-cc-pV(n+d)Z for H, B to F and Al to Cl, cc-pwCVnZ for the d block, and aug-cc-pwCVnZ less its highest diffuse shell for the heavier p block, with core potentials from Cu on. The d block's outer cores and the heavier p block's d shells are correlated, and other cores are frozen. On 14 small reactions of ours, the local approximation was 0.014 eV (0.6% of their mean size) from canonical CCSD(T) on average, and at most 0.04 eV (3%), and bound every complex a little too weakly.", "charges_and_bond_orders": "Charges, Wiberg's bond orders (both in intrinsic atomic orbitals) and frontier levels are ωB97M-V's in SMD. Atoms are numbered by their lines in that point's own structure, and angles are in degrees.", "free_energies": "A free energy adds to each method's energy the zero-point and thermal terms of a rigid rotor and harmonic oscillator, with Grimme's free-rotor entropy for soft modes, at 1 mol/L. Each state is the lowest arrangement that was found for it, with no symmetry number or entropy of conformers, so values are for one bond. Changes of conformer and of hydrogen bonds, the moves of protons away from an intermediate's centre or within the reactants' and products' complexes, and a metal's uptake of water are all taken to be fast.", "barriers_and_rates": "The barrier is the largest rise in free energy along the path, from the separate reactants, their complex, or any intermediate that is reached before that rise's top. B3LYP-D4, with estimated thermal terms, judges which minima off the path are so reached. But where such a minimum seemed deep enough to raise the barrier, and its way in lay within about 30 kJ/mol of that top, ωB97M-V at 25 °C settles it for all methods. Every method's barrier is along the path that is lowest by ωB97M-V, which needn't be its own lowest. Rates are Eyring's, with no tunnelling or recrossing. The continuum is that of pure water at 25 °C at every temperature, which is a rough stand-in for a hot or concentrated bath, and its own entropy is counted in the energy. Bringing molecules together costs a gas's entropy here, so a barrier from the separate reactants probably grows too fast with temperature, by roughly 15 kJ/mol in 100 K, and these rates give no reliable activation energy."}, "known_errors": "These calculations missed their check against measurements, in every method. On 31 measured rates of molecules in water, ωB97M-V's barriers are 13 kJ/mol (17%) off on average, which is over a hundredfold in rate. It orders 49 of 53 clearly different pairs of molecules' rates rightly, but its differences are about as far off as the measured ones are large. Against 19 etch rates of Si, Ge and their compounds, each taken as one site's barrier, it's 27 kJ/mol (30%) off, and orders only 16 of 21 clear pairs rightly, so it doesn't predict selectivities. Its 22 activation energies are 30 kJ/mol (51%) too low on average. No molecule tested an oxidation, fluoride's attack on Si, or any bond of Si or Ge but Si–O, and nothing tested HfO₂, ZrO₂, a low-k film or any III–V compound but AlN. For bonds of Ge, ωB97M-V rightly makes SiGe slower than Si in TMAH, but with a barrier 40 kJ/mol (46%) too high. That of Ge in H₂O₂ is 57 (83%) too high, which wrongly makes it slower than Si there, though it really etches far faster. Water's own path also runs in such a bath, so a barrier above water's doesn't mean that this etchant slows the step. In our own tests, three new searches in place of the one, with an earlier and less thorough way of following them up, moved 102 barriers by 4 kJ/mol (6%) on average, 13 of them by over 10, and by at most 26. Converging and vibrating the structures again in a triple-zeta basis on every atom moved 21 smaller cases' barriers by 1.2 kJ/mol (1.4%) on average, and by at most 4. The forces leave out the grid's response. Adding it, on a finer grid, moved 34 structures' free energies by 0.3 kJ/mol on average (0.4% of a typical barrier), and by at most 3.", "separate_reactants": {"about": "The zero of every level is the cluster alone at 1 mol/L, and the etchant together with its waters at 1 mol/L, each in the continuum. That leaves out the coming together of C₄H₁₂N⁺ and OH⁻ from a dilute bath, whose free energy is +6 kJ/mol by ωB97M-V at 1 mol/L, from three waters round each.", "cluster": {"centre": "Ge2", "centre's_charge": 0.05, "centre's_neighbours": [{"atoms": "Ge2–H7", "group": "H, which leaves", "length_ang": 1.545, "bond_order": 0.97, "charge": -0.07}, {"atoms": "Ge2–Si1", "group": "SiH₃", "length_ang": 2.391, "bond_order": 1.0, "charge": 0.44, "angle_from_the_leaving_atom": 109}, {"atoms": "Ge2–Si3", "group": "SiH₃", "length_ang": 2.391, "bond_order": 1.0, "charge": 0.44, "angle_from_the_leaving_atom": 109}, {"atoms": "Ge2–H8", "group": "H", "length_ang": 1.545, "bond_order": 0.97, "charge": -0.07, "angle_from_the_leaving_atom": 107}], "highest_filled_eV": -9.633, "lowest_empty_eV": 1.108}, "etchant_with_its_waters": {"molecules": "C₄H₁₂N⁺ + OH⁻ + 3 H₂O", "highest_filled_eV": -9.823}}, "mechanism": "direct: no adduct of the new group was found to lie on the path", "lowest_path_found": [{"point": "the reactants' complex", "molecules": "C₄H₁₂N⁺ + GeSi₂H₈ + OH⁻ + 3 H₂O", "free_energy_at_25_C_kJ_per_mol": {"ωB97M-V": 25.7, "PBE0-D3(BJ)": 24.9, "r²SCAN-D4": 27.7, "LC-ωPBE-D3(BJ)": 24.3, "ωB97M-V in C-PCM": 38.1}, "energy_without_thermal_terms_by_ωB97M-V_kJ_per_mol": -29.6, "centre": "Ge2", "centre's_charge": 0.05, "centre's_neighbours": [{"atoms": "Ge2–H4", "group": "H, which leaves", "length_ang": 1.543, "bond_order": 0.96, "charge": -0.08}, {"atoms": "Ge2–Si1", "group": "SiH₃", "length_ang": 2.391, "bond_order": 1.0, "charge": 0.43, "angle_from_the_leaving_atom": 110}, {"atoms": "Ge2–Si3", "group": "SiH₃", "length_ang": 2.391, "bond_order": 1.0, "charge": 0.43, "angle_from_the_leaving_atom": 110}, {"atoms": "Ge2–H17", "group": "H", "length_ang": 1.546, "bond_order": 0.97, "charge": -0.07, "angle_from_the_leaving_atom": 107}]}, {"point": "held point 1", "what": "No lower saddle was found for this part, in which Ge2–O12 forms and Ge2–H4 breaks. In its place this is the structure relaxed with Ge2–H4 held apart, from which DFT falls to the bonded side when it's let go.", "force_left_on_that_bond_eV_per_ang": 0.07, "free_energy_at_25_C_kJ_per_mol": {"ωB97M-V": 124.4, "PBE0-D3(BJ)": 130.6, "r²SCAN-D4": 133.1, "LC-ωPBE-D3(BJ)": 130.9, "ωB97M-V in C-PCM": 128.0}, "energy_without_thermal_terms_by_ωB97M-V_kJ_per_mol": 78.7, "centre": "Ge2", "centre's_charge": 0.47, "centre's_neighbours": [{"atoms": "Ge2–H4", "group": "H, which leaves", "length_ang": 3.508, "bond_order": 0.03, "charge": -0.71}, {"atoms": "Ge2–Si1", "group": "SiH₃", "length_ang": 2.4, "bond_order": 0.97, "charge": 0.41, "angle_from_the_leaving_atom": 84}, {"atoms": "Ge2–Si3", "group": "SiH₃", "length_ang": 2.399, "bond_order": 0.98, "charge": 0.42, "angle_from_the_leaving_atom": 69}, {"atoms": "Ge2–O12", "group": "OH", "length_ang": 1.864, "bond_order": 0.69, "charge": -0.85, "hydrogen_bonds_accepted": 1, "angle_from_the_leaving_atom": 169}, {"atoms": "Ge2–H17", "group": "H", "length_ang": 1.545, "bond_order": 0.94, "charge": -0.08, "angle_from_the_leaving_atom": 76}]}, {"point": "intermediate 1", "what": "an intermediate with the bond broken and a new group on the centre", "molecules": "C₄H₁₂N⁺ + GeSi₂H₈O + H⁻ + 3 H₂O", "free_energy_at_25_C_kJ_per_mol": {"ωB97M-V": 110.4, "PBE0-D3(BJ)": 108.3, "r²SCAN-D4": 106.3, "LC-ωPBE-D3(BJ)": 117.2, "ωB97M-V in C-PCM": 105.1}, "energy_without_thermal_terms_by_ωB97M-V_kJ_per_mol": 55.2, "centre": "Ge2", "centre's_charge": 0.47, "centre's_neighbours": [{"atoms": "Ge2–H4", "group": "H, which leaves", "length_ang": 3.477, "bond_order": 0, "charge": -0.58}, {"atoms": "Ge2–Si1", "group": "SiH₃", "length_ang": 2.399, "bond_order": 0.97, "charge": 0.41, "angle_from_the_leaving_atom": 129}, {"atoms": "Ge2–Si3", "group": "SiH₃", "length_ang": 2.401, "bond_order": 0.97, "charge": 0.41, "angle_from_the_leaving_atom": 70}, {"atoms": "Ge2–O5", "group": "OH", "length_ang": 1.83, "bond_order": 0.75, "charge": -0.87, "hydrogen_bonds_accepted": 1, "angle_from_the_leaving_atom": 40}, {"atoms": "Ge2–H17", "group": "H", "length_ang": 1.551, "bond_order": 0.93, "charge": -0.1, "angle_from_the_leaving_atom": 116}]}, {"point": "saddle 1", "what": "Between the two ends of its descents, H21 moves from O5 to H4.", "unstable_mode_per_cm": "1096i", "that_mode_mostly_changes": ["H4–H21", "O5–H21"], "free_energy_at_25_C_kJ_per_mol": {"ωB97M-V": 112.4, "PBE0-D3(BJ)": 108.4, "r²SCAN-D4": 100.8, "LC-ωPBE-D3(BJ)": 118.2, "ωB97M-V in C-PCM": 103.6}, "energy_without_thermal_terms_by_ωB97M-V_kJ_per_mol": 72.8, "centre": "Ge2", "centre's_charge": 0.46, "centre's_neighbours": [{"atoms": "Ge2–H4", "group": "H, which leaves", "length_ang": 3.4, "bond_order": 0, "charge": -0.49}, {"atoms": "Ge2–Si1", "group": "SiH₃", "length_ang": 2.402, "bond_order": 0.96, "charge": 0.41, "angle_from_the_leaving_atom": 97}, {"atoms": "Ge2–Si3", "group": "SiH₃", "length_ang": 2.396, "bond_order": 0.98, "charge": 0.42, "angle_from_the_leaving_atom": 140}, {"atoms": "Ge2–O5", "group": "OH", "length_ang": 1.818, "bond_order": 0.78, "charge": -0.87, "hydrogen_bonds_accepted": 2, "angle_from_the_leaving_atom": 38}, {"atoms": "Ge2–H17", "group": "H", "length_ang": 1.551, "bond_order": 0.93, "charge": -0.1, "angle_from_the_leaving_atom": 78}], "other_changing_bonds": [{"atoms": "H4–H21", "length_ang": 1.103, "bond_order": 0.42}, {"atoms": "O5–H21", "length_ang": 1.156, "bond_order": 0.48}]}, {"point": "the products' complex", "molecules": "C₄H₁₂N⁺ + GeSi₂H₇O⁻ + H₂ + 3 H₂O", "free_energy_at_25_C_kJ_per_mol": {"ωB97M-V": 18.5, "PBE0-D3(BJ)": 22.6, "r²SCAN-D4": 14.1, "LC-ωPBE-D3(BJ)": 20.9, "ωB97M-V in C-PCM": 16.2}, "energy_without_thermal_terms_by_ωB97M-V_kJ_per_mol": -10.7, "centre": "Ge2", "centre's_charge": 0.49, "centre's_neighbours": [{"atoms": "Ge2–H4", "group": "H₂, which leaves", "length_ang": 4.314, "bond_order": 0, "charge": 0.01}, {"atoms": "Ge2–Si1", "group": "SiH₃", "length_ang": 2.407, "bond_order": 0.96, "charge": 0.38}, {"atoms": "Ge2–Si3", "group": "SiH₃", "length_ang": 2.407, "bond_order": 0.95, "charge": 0.37}, {"atoms": "Ge2–O5", "group": "O", "length_ang": 1.784, "bond_order": 0.87, "charge": -0.96, "hydrogen_bonds_accepted": 3}, {"atoms": "Ge2–H17", "group": "H", "length_ang": 1.561, "bond_order": 0.91, "charge": -0.12}], "imaginary_modes_counted_as_real_per_cm": ["8i"]}], "barrier": {"at_25_C_kJ_per_mol": {"ωB97M-V": 124.4, "PBE0-D3(BJ)": 130.6, "r²SCAN-D4": 133.1, "LC-ωPBE-D3(BJ)": 130.9, "ωB97M-V in C-PCM": 128.0}, "range_over_the_methods_kJ_per_mol": 8.7, "that_range_as_percent_of_ωB97M-V's_barrier": 7, "by_ωB97M-V_it_runs": "from the separate reactants to held point 1", "its_parts_by_ωB97M-V_kJ_per_mol": {"energy_in_a_vacuum": 82.0, "the_continuum": -3.3, "zero_point_energy": -3.1, "thermal_enthalpy": 3.4, "minus_T_times_entropy": 45.5}, "the_same_rise_by_the_structures'_B3LYP-D4_kJ_per_mol": 147.7}, "rates": [{"celsius": 25, "barrier_by_ωB97M-V_kJ_per_mol": 124.4, "log10_of_the_rate_per_second_with_1_mol_per_L_of_etchant_with_its_parts_together": {"ωB97M-V": -9.0, "PBE0-D3(BJ)": -10.1, "r²SCAN-D4": -10.5, "LC-ωPBE-D3(BJ)": -10.1, "ωB97M-V in C-PCM": -9.6}}, {"celsius": 80, "barrier_by_ωB97M-V_kJ_per_mol": 133.3, "log10_of_the_rate_per_second_with_1_mol_per_L_of_etchant_with_its_parts_together": {"ωB97M-V": -6.9, "PBE0-D3(BJ)": -7.8, "r²SCAN-D4": -8.1, "LC-ωPBE-D3(BJ)": -7.8, "ωB97M-V in C-PCM": -7.4}}], "another_path": {"mechanism": "direct: no adduct of the new group was found to lie on the path", "points": ["the reactants' complex", {"point": "saddle 2", "what": "Between the two ends of its descents, Ge2–O12 forms, Ge2–H4 breaks and H35 moves from O11 to H4.", "unstable_mode_per_cm": "755i", "that_mode_mostly_changes": ["O11–H35", "H4–H35"], "free_energy_at_25_C_kJ_per_mol": {"ωB97M-V": 124.9, "PBE0-D3(BJ)": 119.6, "r²SCAN-D4": 115.1, "LC-ωPBE-D3(BJ)": 125.6, "ωB97M-V in C-PCM": 131.3}, "energy_without_thermal_terms_by_ωB97M-V_kJ_per_mol": 80.4, "centre": "Ge2", "centre's_charge": 0.41, "centre's_neighbours": [{"atoms": "Ge2–H4", "group": "H₂, which leaves", "length_ang": 2.261, "bond_order": 0.14, "charge": -0.29}, {"atoms": "Ge2–Si1", "group": "SiH₃", "length_ang": 2.389, "bond_order": 0.97, "charge": 0.42, "angle_from_the_leaving_atom": 74}, {"atoms": "Ge2–Si3", "group": "SiH₃", "length_ang": 2.384, "bond_order": 0.98, "charge": 0.42, "angle_from_the_leaving_atom": 75}, {"atoms": "Ge2–O12", "group": "OH", "length_ang": 1.906, "bond_order": 0.6, "charge": -0.87, "hydrogen_bonds_accepted": 1, "angle_from_the_leaving_atom": 175}, {"atoms": "Ge2–H17", "group": "H", "length_ang": 1.54, "bond_order": 0.93, "charge": -0.09, "angle_from_the_leaving_atom": 83}], "other_changing_bonds": [{"atoms": "H4–H35", "length_ang": 0.959, "bond_order": 0.56}, {"atoms": "O11–H35", "length_ang": 1.321, "bond_order": 0.34}]}, "the products' complex"], "barrier_at_25_C_kJ_per_mol": {"ωB97M-V": 124.9, "PBE0-D3(BJ)": 119.6, "r²SCAN-D4": 115.1, "LC-ωPBE-D3(BJ)": 125.6, "ωB97M-V in C-PCM": 131.3}}, "net_reaction": {"about": "That bond's reaction with the neutral reagent, between separate molecules in the continuum with no explicit water, each at 1 mol/L but for water, which is pure. Against eight measured equilibria, ωB97M-V's net reactions are 28 kJ/mol (109%) too favourable for the four in which HF replaces a borate's OH, and 6 (47%) off on average for the rest.", "smiles": "O + [SiH3][GeH2][SiH3] >> [H][H] + [OH][GeH]([SiH3])[SiH3]", "free_energy_at_25_C_kJ_per_mol": {"ωB97M-V": 11.5, "PBE0-D3(BJ)": 16.5, "r²SCAN-D4": 6.6, "LC-ωPBE-D3(BJ)": 15.7, "CCSD(T)": 15.6, "ωB97M-V in C-PCM": 8.3}, "energy_without_thermal_terms_by_ωB97M-V_kJ_per_mol": 24.3}, "starts_in_the_search": 7590, "doubts": ["Some of these results are doubtful; see the notes after them."], "series": ["Ge–H, with H or SiH₃ on the centre, in which what changes is the number of SiH₃ groups on the centre", "MH–H with two M′H₃ groups, in which what changes is the elements M and M′", "GeH(SiH₃)₂–H with each etchant"], "structures_ang": {"the separate cluster": ["Si -1.481 -1.152 -0.720", "Ge -0.502 0.791 0.270", "Si 1.864 0.550 0.514", "H -1.223 -2.344 0.131", "H -2.951 -0.991 -0.875", "H -0.888 -1.396 -2.061", "H -0.806 2.025 -0.609", "H -1.141 1.042 1.655", "H 2.465 1.764 1.126", "H 2.170 -0.618 1.382", "H 2.494 0.328 -0.813"], "the reactants' complex": ["Si 3.458 2.229 0.334", "Ge 1.246 2.916 -0.261", "Si -0.126 3.167 1.682", "H 0.611 1.893 -1.227", "O 2.194 -2.226 0.586", "C -1.437 -0.900 -1.972", "N -2.041 -0.587 -0.637", "C -2.618 0.796 -0.663", "C -3.124 -1.578 -0.334", "C -0.982 -0.668 0.422", "O 2.241 -0.770 -1.587", "O 0.487 -4.062 -0.132", "O 1.501 -0.883 2.715", "H 4.088 3.280 1.176", "H 3.420 0.967 1.113", "H 4.302 2.026 -0.872", "H 1.318 4.267 -1.009", "H -0.116 1.913 2.478", "H -1.531 3.486 1.319", "H 0.406 4.266 2.531", "H 3.077 -2.602 0.707", "H -2.227 -0.859 -2.731", "H -0.997 -1.903 -1.930", "H -0.662 -0.154 -2.185", "H -3.054 1.010 0.319", "H -3.389 0.837 -1.442", "H -1.811 1.503 -0.885", "H -3.548 -1.339 0.648", "H -2.684 -2.582 -0.327", "H -3.893 -1.502 -1.112", "H -1.434 -0.409 1.386", "H -0.184 0.038 0.170", "H -0.589 -1.690 0.443", "H 1.568 -0.086 -1.460", "H 2.222 -1.320 -0.732", "H 1.164 -3.353 0.143", "H 0.100 -3.726 -0.953", "H 1.264 0.000 2.400", "H 1.783 -1.393 1.880"], "held point 1": ["Si 0.029 0.824 2.306", "Ge -2.219 1.446 1.741", "Si -3.481 -0.081 0.390", "H -1.032 1.416 -1.559", "O -2.927 -1.189 4.360", "C 0.577 -1.869 -0.676", "N 1.582 -1.544 -1.740", "C 2.605 -2.636 -1.813", "C 0.884 -1.419 -3.061", "C 2.255 -0.245 -1.410", "O 2.617 3.112 -0.162", "O -3.147 1.372 3.356", "O -0.033 3.492 -0.766", "H 0.954 0.960 1.159", "H 0.499 1.689 3.421", "H 0.029 -0.589 2.768", "H -2.331 2.917 1.280", "H -4.528 -0.690 1.253", "H -4.142 0.619 -0.739", "H -2.610 -1.161 -0.133", "H -3.005 -0.260 4.034", "H -0.166 -1.064 -0.644", "H 0.097 -2.822 -0.929", "H 1.099 -1.947 0.285", "H 2.096 -3.575 -2.058", "H 3.102 -2.713 -0.838", "H 3.332 -2.380 -2.593", "H 1.632 -1.184 -3.828", "H 0.392 -2.373 -3.286", "H 0.144 -0.613 -2.985", "H 2.759 -0.348 -0.442", "H 2.982 -0.020 -2.199", "H 1.489 0.537 -1.359", "H 2.677 2.235 0.245", "H 1.653 3.224 -0.360", "H -2.052 -1.476 4.059", "H -2.804 2.021 3.991", "H -0.458 2.614 -1.094", "H -0.550 3.718 0.024"], "intermediate 1": ["Si 1.053 -3.692 -0.701", "Ge -1.191 -3.015 -0.188", "Si -2.370 -1.988 -2.010", "H -2.393 0.102 0.777", "O -1.081 -1.851 1.221", "C 1.993 2.509 -1.718", "N 0.922 1.806 -0.943", "C 1.114 0.323 -1.051", "C -0.423 2.176 -1.494", "C 0.996 2.209 0.499", "O 1.308 -1.186 2.225", "O -1.986 1.642 2.650", "O 0.453 0.956 3.840", "H 1.842 -2.555 -1.237", "H 1.013 -4.770 -1.725", "H 1.727 -4.215 0.516", "H -1.993 -4.235 0.333", "H -1.713 -0.728 -2.434", "H -3.785 -1.713 -1.655", "H -2.351 -2.940 -3.154", "H 0.426 -1.454 1.842", "H 1.924 2.198 -2.767", "H 2.967 2.228 -1.299", "H 1.836 3.590 -1.628", "H 0.330 -0.171 -0.469", "H 1.045 0.037 -2.107", "H 2.102 0.070 -0.649", "H -1.191 1.652 -0.912", "H -0.547 3.262 -1.404", "H -0.464 1.871 -2.546", "H 0.852 3.294 0.565", "H 0.207 1.684 1.047", "H 1.981 1.927 0.889", "H 1.568 -1.929 2.790", "H -1.643 -1.002 1.041", "H -2.736 1.511 3.251", "H -2.164 1.000 1.880", "H 0.784 0.208 3.294", "H -0.412 1.190 3.432"], "saddle 1": ["Si -3.068 -1.141 -2.874", "Ge -1.280 -1.337 -1.281", "Si 0.155 -3.223 -1.640", "H -1.121 1.945 -0.413", "O -0.222 0.134 -1.419", "C 1.630 -0.001 4.024", "N 1.038 0.237 2.669", "C 1.643 1.468 2.065", "C 1.321 -0.939 1.783", "C -0.445 0.421 2.795", "O -0.397 1.345 -3.871", "O -2.056 3.159 -2.422", "O 2.444 -0.112 -1.470", "H -2.561 -1.308 -4.261", "H -4.095 -2.188 -2.623", "H -3.714 0.193 -2.761", "H -1.862 -1.355 0.156", "H -0.639 -4.480 -1.643", "H 0.837 -3.090 -2.953", "H 1.184 -3.312 -0.572", "H -0.681 1.055 -0.892", "H 2.713 -0.131 3.913", "H 1.412 0.867 4.657", "H 1.178 -0.907 4.447", "H 2.723 1.311 1.963", "H 1.441 2.317 2.730", "H 1.185 1.635 1.084", "H 2.407 -1.069 1.713", "H 0.855 -1.828 2.223", "H 0.899 -0.732 0.795", "H -0.873 -0.490 3.229", "H -0.859 0.604 1.796", "H -0.632 1.281 3.449", "H -0.260 0.831 -3.035", "H -0.979 2.071 -3.565", "H -1.698 2.712 -1.601", "H -1.757 4.078 -2.347", "H 2.678 -0.001 -2.402", "H 1.452 -0.017 -1.446"], "the products' complex": ["Si 1.707 2.227 -2.083", "Ge 2.378 0.031 -1.361", "Si 1.145 -1.755 -2.402", "H -0.931 0.689 -4.049", "O 2.247 -0.095 0.414", "C -3.679 0.579 1.012", "N -2.307 -0.019 0.951", "C -2.401 -1.443 0.491", "C -1.680 0.026 2.313", "C -1.461 0.760 -0.009", "O 1.205 -2.306 1.317", "O 1.422 2.025 1.687", "O 4.512 -0.428 1.679", "H 0.312 2.541 -1.681", "H 1.799 2.343 -3.564", "H 2.600 3.259 -1.487", "H 3.875 -0.146 -1.768", "H 1.204 -1.642 -3.885", "H -0.282 -1.750 -1.992", "H 1.727 -3.072 -2.022", "H -1.124 0.677 -3.313", "H -3.592 1.616 1.356", "H -4.284 -0.008 1.713", "H -4.118 0.545 0.008", "H -3.017 -2.000 1.207", "H -1.390 -1.861 0.447", "H -2.863 -1.456 -0.503", "H -2.311 -0.544 3.005", "H -1.610 1.073 2.629", "H -0.680 -0.420 2.250", "H -0.457 0.326 -0.015", "H -1.420 1.802 0.328", "H -1.912 0.697 -1.006", "H 1.775 -3.013 0.984", "H 1.611 -1.451 0.950", "H 1.746 1.208 1.180", "H 2.223 2.540 1.859", "H 3.641 -0.307 1.176", "H 4.391 -1.246 2.183"], "saddle 2": ["Si -2.489 2.648 2.327", "Ge -0.900 1.582 0.897", "Si -1.144 2.006 -1.436", "H -2.905 0.688 0.355", "O 0.399 5.073 0.629", "C 1.912 -2.096 0.670", "N 1.800 -1.808 -0.797", "C 2.291 -0.418 -1.069", "C 2.631 -2.790 -1.567", "C 0.367 -1.927 -1.221", "O -3.195 -1.520 -0.132", "O 0.762 2.449 1.241", "O -1.685 -2.682 1.706", "H -3.494 3.371 1.506", "H -3.194 1.654 3.178", "H -1.831 3.638 3.227", "H -0.573 0.128 1.287", "H -2.337 2.867 -1.648", "H 0.045 2.714 -1.987", "H -1.323 0.743 -2.193", "H 0.573 4.124 0.863", "H 1.293 -1.371 1.212", "H 1.555 -3.116 0.853", "H 2.964 -1.999 0.964", "H 3.348 -0.360 -0.783", "H 1.699 0.284 -0.472", "H 2.171 -0.208 -2.138", "H 2.256 -3.799 -1.362", "H 3.673 -2.695 -1.241", "H 2.541 -2.558 -2.635", "H -0.227 -1.212 -0.645", "H 0.302 -1.705 -2.293", "H 0.029 -2.950 -1.019", "H -2.802 -1.607 -1.014", "H -3.021 -0.239 0.140", "H 0.604 5.132 -0.316", "H 1.036 2.335 2.164", "H -2.241 -2.245 0.988", "H -0.891 -2.130 1.760"]}, "notes_on_the_results": {"doubts": ["The highest point of the climb is held point 1, and no saddle, so the barrier is only a rough one."]}, "run_times": ["search by a learned potential (OrbMol-v2) plus a model of solvation (39 atoms): 1,015 s on 32 vCPUs (Intel Xeon).", "convergence of saddles, with the descents to their ends, by B3LYP-D4 in C-PCM water, in PySCF, 3 runs (39 atoms): 1,297 to 1,582 s each on 16 vCPUs (AMD EPYC).", "relaxation of the lowest candidates by B3LYP-D4 in C-PCM water, in PySCF, 3 runs (39 atoms): 941 to 1,425 s each on 16 vCPUs (AMD EPYC, Intel Xeon).", "vibrations by B3LYP-D4 in C-PCM water, in PySCF, 6 runs (39 atoms): 1,146 to 1,803 s each on 32 vCPUs (AMD EPYC, Intel Xeon).", "def2-TZVPD single points in PySCF, in four functionals in SMD water, and in ωB97M-V also in C-PCM and a vacuum, 6 runs (39 atoms): 970 to 1,583 s each on 8 vCPUs (AMD EPYC, Intel Xeon).", "search by a learned potential (OrbMol-v2) plus a model of solvation, 3 runs (11 to 28 atoms): 15 to 2,044 s each on 16 vCPUs (AMD EPYC).", "relaxation of the lowest candidates by B3LYP-D4 in C-PCM water, in PySCF, 4 runs (2 to 12 atoms): 12 to 48 s each on 4 vCPUs (AMD EPYC).", "vibrations by B3LYP-D4 in C-PCM water, in PySCF, 4 runs (2 to 12 atoms): 4 to 249 s each on 4 vCPUs (AMD EPYC).", "relaxation of the lowest candidates by B3LYP-D4 in C-PCM water, in PySCF (28 atoms): 419 s on 8 vCPUs (AMD EPYC).", "vibrations by B3LYP-D4 in C-PCM water, in PySCF (28 atoms): 659 s on 16 vCPUs (AMD EPYC).", "search by a learned potential (OrbMol-v2) plus a model of solvation, 2 runs (2 to 3 atoms): 10 to 13 s each on 4 vCPUs (AMD EPYC).", "def2-TZVPD single points in PySCF, in four functionals in SMD water, and in ωB97M-V also in C-PCM and a vacuum, 5 runs (2 to 28 atoms): 5 to 758 s each on 4 vCPUs (AMD EPYC)."]}